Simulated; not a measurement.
{"formula": "Mg2CuZn3", "space_group": "P6_3/mmc", "property": "relaxed structure and formation energy", "method": {"name": "r²SCAN", "program": "dft", "known_error": "On alloys and other crystals with few anions or none in our tests, it missed measured formation enthalpies by 0.05 eV per atom and volumes by 1.5% on average. Its competing phases and elements may have used any of our builds. Put on one zero, their energies agreed within 0.13 meV per atom in nine of ten, but about one magnetic run in fifty ended in another state."}, "notes": ["A learned potential took the relaxation's first steps, and DFT finished it. No distortion of lower symmetry was looked for, except any that an order of spins or orbitals brings, so the crystal may be unstable against one.", "The hull is built from a list of measured and predicted phases of these elements, in the same method. Most of those were relaxed by a learned potential and then loosely by DFT, which in a few left the potential's cell as it was.", "In our tests the cohesive energies of 22 transition metals missed by 0.4 eV per atom on average, and a compound carries its elements' errors in proportion.", "The states at the Fermi level are averaged over about 0.1 eV.", "The formation energy is relative to hcp Mg, fcc Cu and hcp Zn."], "values": {"formation_energy_eV_per_atom": -0.185, "energy_above_hull_meV_per_atom": 13, "cohesive_energy_eV_per_atom": 2.14, "band_gap_eV": 0.0, "states_at_fermi_level_per_eV_per_atom": 0.28, "unenhanced_sommerfeld_coefficient_mJ_per_K2_per_mol_of_atoms": 0.65, "density_g_per_cm3": 5.54, "volume_Å3_per_atom": 15.41, "magnetic_order": "none", "dimensions_of_bonding": 3, "is_polar": false, "nearest_neighbours_Å": {"Zn–Zn": 2.52, "Cu–Zn": 2.55, "Mg–Zn": 2.95}, "neighbours": {"Mg": "9 Zn (3 at 2.95 and 6 at 2.99 Å), 3 Cu at 2.97 Å and 4 Mg (3 at 3.09 and 1 at 3.17 Å)", "Cu": "6 Zn at 2.55 Å and 6 Mg at 2.97 Å [icosahedron]", "Zn": "4 Zn (2 at 2.52 and 2 at 2.55 Å), 2 Cu at 2.55 Å and 6 Mg (2 at 2.95 and 4 at 2.99 Å) [icosahedron]"}, "lowest_mixture_of_other_formulas": [{"formula": "MgZn2", "space_group": "P6_3/mmc", "share_of_atoms": 0.5, "formation_energy_eV_per_atom": -0.165, "structure_is_from": "the Materials Project"}, {"formula": "MgCuZn", "space_group": "Imma", "share_of_atoms": 0.5, "formation_energy_eV_per_atom": -0.208, "structure_is_from": "the Materials Project"}], "energy_above_that_mixture_meV_per_atom": 2}, "structure": {"cell": {"a": 5.068, "c": 8.311}, "sites": [["Mg", "4f", "1/3", "2/3", 0.059], ["Cu", "2a", 0, 0, 0], ["Zn", "6h", 0.8325, 0.665, 0.25]], "relaxed_in": "r²SCAN", "before_relaxation": {"source": "a calculated one from the Alexandria database", "space_group": "P6_3/mmc", "cell": {"a": 5.173, "c": 8.314}, "sites": [["Mg", "4f", "1/3", "2/3", 0.0589], ["Cu", "2a", 0, 0, 0], ["Zn", "6h", 0.8318, 0.6636, 0.25]]}}, "notes_on_the_results": {"notes": ["The crystal lies 13 meV per atom above another structure of this formula, one from Alexandria in space group R-3m. That structure has a formation energy of −0.198 eV per atom and 15.3 Å³ per atom, and is listed with 6 atoms in its primitive cell. On its own mesh of k-points, that structure's gap is zero in r²SCAN.", "No lower state came from starting with parallel spins."]}, "run_times": {"relaxation_and_ground_state": ["The learned potential PET-MAD, first guess at the structure, which DFT may not use (12 atoms): 12 s on 4 vCPUs (AMD EPYC).", "r²SCAN single point, 5 runs (12 atoms): from 9 s (75 k-points, spin-polarised) to 15 s (600 k-points) on 4 vCPUs (AMD EPYC), summing to 61 s.", "r²SCAN relaxation, 2 runs (12 atoms): 13 s (320 k-points, 5 steps) and 14 s (600 k-points, 6 steps) on 16 vCPUs (AMD EPYC).", "r²SCAN single point with band energies (12 atoms, 320 k-points, bands at 125 k-points): 12 s on 16 vCPUs (AMD EPYC).", "Together these used 15 vCPU-minutes."]}}